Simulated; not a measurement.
{"step": "H in the N vacancy → the vacancy + H on a nearby anion, in a cell of charge +2", "site": "a vacancy of N", "place": "1.5 Å into the GaN from interface 1, the Ga face, (0001), of GaN under Al₂SiO₅", "stack": "Al₂SiO₅ on GaN(0001)", "series": ["the reactions of one N vacancy (at N122, a vacancy of N) in a stack of Al₂SiO₅ on GaN(0001), by the reagent", "the step H in the N vacancy → the vacancy + H on a nearby anion, in a cell of charge +2, at the N vacancy of GaN in a stack of Al₂SiO₅ on GaN(0001), by its depth at interface 1, the Ga face, (0001), of GaN under Al₂SiO₅"], "model": "The clean cell has 275 atoms and is 11.5 × 11.5 Å in the plane. It repeats 13 Å of GaN and 11 Å of amorphous Al₂SiO₅, with no vacuum. The cell is a periodic stack of 13 Å of GaN(0001), at its own r²SCAN lattice in the plane, and 11 Å of amorphous Al₂SiO₅, of about 2.8 g/cm³. The channel's two faces have 14 Ga–O, 7 N–Al, 5 N–Si, 3 N–H and 1 Ga–H bonds. The film has just enough oxygen to close every shell. The learned potentials NEP89 and PET-MAD melted the film and cooled it over about 110 ps, with restraints that kept the faces' chosen bonds, the layers and a small dipole, and kept it from crystallising. It was chosen from several such quenches for a clean gap and a weak field in the channel, in r²SCAN. r²SCAN made and undid 12 defects in it, to let it settle, and relaxed its atoms and its period. A real interface has many local structures, and this is only one model.", "method": "Plane-wave PAW DFT in our DFT code, with waves that fade out about a cutoff of 510 eV and end at 561, the one k-point (¼, ¼, ¼) and 0.01 eV of Gaussian smearing. A model of springs sketched routes for this step, with its possible partners and the sides from which they meet. A learned potential followed those, and proposed 4 routes. The meta-GGA r²SCAN took a single point at each one's top, and relaxed the ends of each, with all atoms free in a fixed lattice. It ran a climbing-image nudged elastic band of five inner images on 3 of them, and the one with about the lowest top is given, with a preference for the named bonds and for low ends. The screened hybrid HSE06 then relaxed that route's ends and band again. The values in the double range-separated hybrid HISS are single points on HSE06's structures. A charge's periodic images are removed by this study's own solution of Komsa and Pasquarello's model for layered dielectrics. A band edge is the bulk's in the same functional, lined up by the potential in its layer. Every functional's start, top and end were solved with a search for lower electronic states. This is one step at one site of one model, and another mechanism can be lower. The energies have no vibrations, tunnelling or temperature.", "known_errors": "Against 10 measured activation energies of H₂'s reaction with dangling bonds and of the H's loss, with zero-point terms, HSE06 was 0.35 eV off on average (16% of their size). That missed our marks, but beat predicting no change between like cases. The others' mean misses were: HISS 0.36 eV (17%), r²SCAN 0.39 eV (18%). At the Si and Ge of a channel, its barriers counted from H₂ in the gas were on average 0.33 eV too low (21%), and its energies to free an H atom 0.48 eV too high (18%). Some of the measured barriers count from H₂ dissolved in the oxide, which could move that first error by 0.1 eV (6%) either way. Those are all in Si, SiGe, SiC or SiO₂, and no other material's, passivant's or step's energy was checked. In 162 cases drawn at random, a wider search from another seed found a top over 0.1 eV lower in r²SCAN for 11, by up to 1.05 eV (65% of its barrier). In 124 cases, VASP's r²SCAN barrier on the same structures differed by 0.01 eV on average (0.9%).", "notes": ["The two paths differ in whether Al206–O249 and Al246–O260 change, so some of the functionals' spread may come from that."], "conventions": "The reaction energy is the end's less the start's. Each is this route's own local minimum, with the reactants or the products side by side, and their lowest form can lie well under it. Atoms keep their numbers in the clean stack, but for added ones and the site's own H, which follow those, and z runs across the layers. Each near atom is given in one periodic image, so a bond may cross the cell's edge. An IAO charge is an atom's charge in our DFT code's intrinsic atomic orbitals. This thin cell's gap is wider than the bulk's, so it can hold a carrier on atoms that it would leave in a thick layer.", "bonds_in_HSE06": {"broken": ["Ga110–N125", "Ga137–H276", "Ga140–H276", "Al206–O249"], "formed": ["N125–H276", "Al246–O260"]}, "barrier_eV": {"HSE06": 2.16, "HISS": 2.44, "r²SCAN": 2.09}, "reverse_barrier_eV": {"HSE06": 1.36, "HISS": 1.48, "r²SCAN": 1.28}, "reaction_energy_eV": {"HSE06": 0.8, "HISS": 0.96, "r²SCAN": 0.81}, "agreement_of_the_functionals": {"spread_of_the_barrier": "0.35 eV, or 16% of HSE06's barrier", "all_give_the_reaction_energy_one_sign": true}, "paths": {"HSE06": {"distance_along_it_angstrom": [0.0, 0.65, 1.32, 2.08, 2.72, 3.36, 4.03], "uncorrected_energy_eV": [0.0, 0.17, 0.73, 2.14, 0.92, 0.87, 0.8], "lengths_angstrom": {"Ga110–N125": [1.99, 1.98, 1.99, 2.04, 2.14, 2.3, 2.76], "N125–H276": [3.48, 3.13, 2.49, 1.56, 1.03, 1.03, 1.02], "Ga137–H276": [1.9, 1.79, 1.76, 2.05, 2.46, 2.72, 3.05], "Ga140–H276": [1.81, 2.46, 3.04, 3.51, 3.76, 3.92, 4.2], "Ga143–H276": [3.02, 2.91, 2.54, 2.24, 2.23, 2.27, 2.34], "Al206–O249": [2.08, 2.07, 2.08, 2.08, 2.06, 2.32, 2.63], "Al246–O260": [2.51, 2.53, 2.53, 2.53, 2.53, 2.16, 2.08]}}, "r²SCAN": {"distance_along_it_angstrom": [0.0, 0.59, 1.36, 2.05, 2.61, 3.12, 3.67], "uncorrected_energy_eV": [0.0, 0.15, 0.86, 2.07, 0.99, 0.88, 0.82], "lengths_angstrom": {"Ga110–N125": [1.99, 1.99, 2.0, 2.05, 2.13, 2.34, 2.75], "N125–H276": [3.48, 3.16, 2.41, 1.57, 1.04, 1.03, 1.02], "Ga137–H276": [1.88, 1.78, 1.74, 2.02, 2.4, 2.74, 3.04], "Ga140–H276": [1.81, 2.38, 3.05, 3.45, 3.7, 3.91, 4.18], "Ga143–H276": [3.03, 2.93, 2.52, 2.25, 2.22, 2.28, 2.35]}}}, "hydrogen's_vibrations_in_r²SCAN": {"moving_atoms_with_all_others_held": ["H276"], "harmonic_modes_per_cm": {"start": [732, 872, 1113], "top": ["1301i", 922, 1012], "end": [856, 958, 3276]}, "zero_point_energy_to_add_eV": {"barrier": {"H": -0.049, "D": -0.034}, "reverse_barrier": {"H": -0.196, "D": -0.138}, "reaction_energy": {"H": 0.147, "D": 0.104}}}, "rates": {"about": "Estimates as (kT/h) exp(−barrier/kT), with any zero-point term above, and with no entropy or tunnelling. They are for atoms that already lie as at that end, so the supply of a reactant isn't in them. A barrier under 0.15 eV has none, nor has a path with no top between its ends, or an end that is held or that lies over a dip. The isotope ratio is from the harmonic partition functions of the modes above. An error of 0.1 eV is a factor of 18 at 125 °C, and of 6 at 400 °C.", "forward at 125 °C": {"log10_per_second": {"HSE06": -13.8, "HISS": -17.3, "r²SCAN": -12.9}, "spread_in_decades": 4.4, "rate_over_that_with_D_for_every_moving_H": 1.7}, "forward at 400 °C": {"log10_per_second": {"HSE06": -2.7, "HISS": -4.8, "r²SCAN": -2.1}, "spread_in_decades": 2.7, "rate_over_that_with_D_for_every_moving_H": 1.5}, "reverse at 125 °C": {"log10_per_second": {"HSE06": -1.8, "HISS": -3.3, "r²SCAN": -0.8}, "spread_in_decades": 2.5, "rate_over_that_with_D_for_every_moving_H": 5.4}, "reverse at 400 °C": {"log10_per_second": {"HSE06": 4.4, "HISS": 3.5, "r²SCAN": 5.0}, "spread_in_decades": 1.5, "rate_over_that_with_D_for_every_moving_H": 2.7}}, "electrons_in_HSE06": {"gap of GaN, eV": 3.21, "start": {"iao_charges": {"H276": -0.17, "Ga140": 0.88, "Ga137": 0.89, "Ga107": 0.89, "Ga143": 1.02, "N125": -0.85}, "localised orbitals over the valence edge of GaN": [{"eV": 3.26, "spin": "both", "filling": 0.0, "largest_shares": {"H276": 0.15, "Ga140": 0.12, "Ga137": 0.1, "N121": 0.05}}]}, "top": {"iao_charges": {"H276": 0.14, "Ga140": 0.92, "Ga137": 0.66, "Ga107": 0.71, "Ga143": 1.02, "N125": -0.83}, "localised orbitals over the valence edge of GaN": [{"eV": -0.59, "spin": "both", "filling": 1.0, "largest_shares": {"H276": 0.09, "N125": 0.08, "N8": 0.07, "Ga137": 0.06}}, {"eV": 2.39, "spin": "both", "filling": 0.0, "largest_shares": {"Ga140": 0.27, "H276": 0.14, "N125": 0.06, "N127": 0.06}}]}, "end": {"iao_charges": {"H276": 0.27, "Ga140": 0.74, "Ga137": 0.69, "Ga107": 0.68, "Ga143": 1.04, "N125": -0.81}, "localised orbitals over the valence edge of GaN": [{"eV": -0.5, "spin": "both", "filling": 1.0, "largest_shares": {"Ga137": 0.12, "Ga140": 0.11, "Ga107": 0.08, "N127": 0.04}}, {"eV": 3.22, "spin": "both", "filling": 0.0, "largest_shares": {"Ga140": 0.17, "Ga107": 0.13, "Ga137": 0.06, "H276": 0.05}}]}}, "ends_in_HSE06": {"start": [{"atom": "H276", "bonds_angstrom": {"Ga140": 1.813, "Ga137": 1.901}, "bond_angles_degrees": [130.4]}, {"atom": "Ga140", "bonds_angstrom": {"H276": 1.813, "O155": 1.866, "N126": 1.884, "N127": 1.906}, "bond_angles_degrees": [101.0, 101.2, 107.1, 113.5, 114.0, 118.0]}, {"atom": "Ga137", "bonds_angstrom": {"O152": 1.835, "N123": 1.881, "N121": 1.894, "H276": 1.901}, "bond_angles_degrees": [94.8, 102.0, 107.6, 115.3, 117.3, 117.9]}, {"atom": "Ga107", "bonds_angstrom": {"N95": 1.869, "N98": 1.87, "N92": 1.875}, "bond_angles_degrees": [117.9, 118.3, 118.7]}, {"atom": "Ga143", "bonds_angstrom": {"O158": 1.795, "N129": 1.932, "N125": 1.941, "O154": 2.14}, "bond_angles_degrees": [79.3, 97.5, 103.2, 110.7, 119.4, 142.8]}, {"atom": "N125", "bonds_angstrom": {"Ga143": 1.941, "Ga136": 1.955, "Ga139": 1.985, "Ga110": 1.985}, "bond_angles_degrees": [88.9, 100.7, 109.8, 111.3, 118.3, 123.2]}], "end": [{"atom": "H276", "bonds_angstrom": {"N125": 1.018}}, {"atom": "Ga140", "bonds_angstrom": {"O155": 1.906, "N126": 1.92, "N127": 1.933}, "bond_angles_degrees": [97.7, 109.4, 112.0]}, {"atom": "Ga137", "bonds_angstrom": {"O152": 1.882, "N123": 1.939, "N121": 1.959}, "bond_angles_degrees": [101.1, 109.6, 110.0]}, {"atom": "Ga107", "bonds_angstrom": {"N95": 1.919, "N92": 1.924, "N98": 1.95}, "bond_angles_degrees": [109.4, 109.7, 111.2]}, {"atom": "Ga143", "bonds_angstrom": {"O158": 1.768, "N129": 1.939, "N125": 1.96, "O154": 2.091}, "bond_angles_degrees": [76.5, 103.4, 105.1, 107.7, 122.2, 140.6]}, {"atom": "N125", "bonds_angstrom": {"H276": 1.018, "Ga143": 1.96, "Ga136": 1.98, "Ga139": 2.046}, "bond_angles_degrees": [88.3, 98.7, 101.4, 113.1, 128.3, 129.4]}]}, "near_atoms_in_HSE06_angstrom": {"start": {"H276": [1.28, 1.12, 0.32], "N125": [-1.08, -1.44, 0.21], "Ga137": [-0.25, 2.16, 0.73], "Ga143": [0.52, -1.63, 1.3], "Ga107": [1.16, 0.79, -2.2], "N121": [-1.94, 1.53, 0.14], "Ga110": [-1.05, -1.47, -1.77], "Ga136": [-2.47, -0.22, 0.83], "N98": [0.72, -1.02, -2.42], "O152": [-0.15, 1.87, 2.54], "Ga106": [-1.97, 1.54, -1.83], "N129": [1.97, -2.38, 0.26], "O158": [1.36, -0.98, 2.75], "N91": [-2.39, -0.25, -2.42], "Ga140": [3.02, 1.35, 0.78], "Ga139": [-1.54, -3.32, 0.61], "O154": [-0.82, -2.95, 2.33], "N123": [0.27, 3.88, 0.17], "N126": [4.18, 0.05, 0.07], "N135": [-4.21, -0.77, 0.2], "O155": [3.06, 1.66, 2.62], "Si258": [0.93, -0.74, 4.29], "N127": [3.35, 3.11, 0.11], "O228": [-0.59, -1.37, 4.33], "Ga142": [1.6, -4.23, 0.85], "O157": [1.53, -4.64, 2.63], "Al206": [-2.94, 4.68, 3.37], "O249": [-4.69, 4.33, 4.44], "Al246": [-1.64, -4.73, 6.09], "O260": [-3.95, -5.46, 6.72]}, "top, those over 0.1 Å from the start": {"H276": [0.0, 0.0, 0.0], "N125": [-0.92, -1.24, 0.2], "Ga137": [-0.17, 1.96, 0.59], "Ga143": [0.6, -1.68, 1.37], "Ga107": [1.11, 0.78, -1.9], "O158": [1.44, -1.03, 2.8], "Ga140": [3.14, 1.35, 0.81]}, "end, those over 0.1 Å from the start": {"H276": [-0.57, -0.87, -0.31], "N125": [-1.0, -1.36, 0.47], "Ga137": [-0.06, 1.99, 0.62], "Ga143": [0.61, -1.74, 1.52], "Ga107": [1.17, 0.83, -1.82], "Ga110": [-1.07, -1.53, -2.28], "O158": [1.51, -1.15, 2.92], "Ga140": [2.87, 1.32, 0.68], "Si258": [0.95, -0.8, 4.38], "Al206": [-2.79, 4.68, 3.29], "O249": [-5.02, 4.33, 4.64], "Al246": [-1.83, -4.82, 6.16], "O260": [-3.72, -5.45, 6.74]}}, "other_routes_in_r²SCAN": ["Its top lies 0.27 eV over the given one's.", "Its top lies 0.43 eV over the given one's."], "run_times": ["r²SCAN relaxation in our DFT code (275 atoms): 123 s on 16 vCPUs (AMD EPYC).", "r²SCAN single point with a search for lower states in our DFT code, 4 runs (275 atoms): 134 to 344 s each on 16 vCPUs (AMD EPYC, Intel Xeon).", "sketches of the reaction's routes from a model of springs: 4 s on 2 vCPUs (Intel Xeon).", "searches for saddles and their ends with a learned potential, and not DFT (275 atoms): 58 s on one shared H100.", "r²SCAN single point in our DFT code, 4 runs (275 atoms): 90 to 134 s each on 16 vCPUs (Intel Xeon, Intel Xeon 6975P-C, Intel Xeon Platinum 8488C).", "r²SCAN relaxation of a reaction's end in our DFT code, 8 runs (275 atoms): 121 to 290 s each on 16 vCPUs (AMD EPYC, AMD EPYC 9755, Intel Xeon).", "r²SCAN elastic band in our DFT code, 3 runs (275 atoms): 809 to 1,077 s each on 16 vCPUs (AMD EPYC, Intel Xeon, Intel Xeon 6975P-C).", "HSE06 relaxation in our DFT code (275 atoms): 426 s on 16 vCPUs (AMD EPYC).", "HSE06 single point with a search for lower states in our DFT code (275 atoms): 43 s on one H200.", "HSE06 relaxation of a reaction's end in our DFT code (275 atoms): 2,454 s on 16 vCPUs (Intel Xeon).", "HSE06 relaxation of a reaction's end in our DFT code (275 atoms): 20 s on one H100.", "HSE06 elastic band in our DFT code (275 atoms): 4,049 s on 32 vCPUs (Intel Xeon).", "HSE06 single point with a search for lower states in our DFT code, 3 runs (275 atoms): 38 to 40 s each on one H100.", "HISS single point with a search for lower states in our DFT code, 4 runs (275 atoms): 55 to 75 s each on one H100.", "r²SCAN displacements of hydrogen in our DFT code, 3 runs (275 atoms): 168 to 286 s each on 16 vCPUs (AMD EPYC, Intel Xeon)."]}